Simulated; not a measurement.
{"film": "amorphous In–Ga–Zn oxide (In:Ga:Zn = 2:1:3)", "defect": "one added H", "method": "Plane-wave PAW DFT in VASP 6.6.1, with the potentials In_d, Ga_d_GW, Zn, O and H, at 450 eV, in a periodic amorphous cell of about 72 metal atoms, made self-consistent at the one k-point (¼, ¼, ¼). Each run begins with a rough one in PBEsol, which in a charged cell gives a BRMIX warning, as it starts from neutral atoms. Every run is a single point at a structure that r²SCAN relaxed in our DFT code, in a cell that a learned potential had quenched. A defect's structure is a minimum from a search about one site. It needn't be the lowest there, nor its charge the stable one. The cell has one defect for about 100 O, and a uniform background cancels any charge. Its O are matched to the perfect film's by the least movement, which also names any vacant site, and a distance from the defect is from the nearest of that site and its H. r²SCAN and LAK are meta-GGAs, and HSE06 is a screened hybrid. A shift is a core electron's binding energy, as XPS sees it, less its element's mean in the perfect cell. An initial-state shift has no hole, and is that of the depth of r²SCAN's 1s level, for the metals too. A shift with the hole comes from the cost in total energy of taking an electron from one atom's O 1s, In 3d, Ga 2p or Zn 2p shell and out of the cell, while the valence electrons relax, without spin, and the atoms and the other core electrons are held. That cost less the 1s level's depth is set against its mean over eight O, or two atoms of that metal, drawn at random from the perfect cell, and the difference is added to the initial-state shift. A defect's cell is aligned with the perfect one on the levels of the half of the atoms that lie furthest from the defect. The atoms described are any hydroxyl's O, the nearest metal to any H on metal and, where electrons are trapped, the nearby metal or pair of metals whose spheres gain most s electrons in r²SCAN. Beside an H, those must also match the metals that hold the electrons in our DFT code. If that leaves no O or no metal, the most changed one is added, which is that within 4 Å whose 1s level the defect moves most, up or down. In, Ga and Zn count as bonded to O within 2.65, 2.35 and 2.5 Å, and to H within 2.45, 2.2 and 2.25, and H to O within 1.3.", "film's_making": "The film is modelled by 7 cubic, periodic and stoichiometric cells of 162 atoms, with no surface and no hydrogen of their own. A learned potential cooled each from a melt, at 10 K/ps from 1,900 to 700 K, at no pressure. 3 more of this film's cells were dropped for beginning to crystallise. r²SCAN relaxed the cells to zero pressure, though a cube keeps a shear stress of about 1 GPa, and aged them: it put a vacancy (neutral, and +2) or a proton at each O, or a hydride beside each metal atom, relaxed, undid that and relaxed again, and kept any form that was over 0.04 eV lower with no O–O or metal–metal bond. A wider search can still find lower ones. A sputtered or ALD film isn't made so, and its structure may differ.", "known_errors": "An initial-state shift can have the wrong sign beside a defect: in our first 450 or so defects, r²SCAN's hole added 0.4 to 1.0 eV at a hydroxyl, and took 0.3 to 1.0 eV from a metal with trapped electrons, 0.2 ± 0.1 from a hydride's metal and 0.1 ± 0.2 from an O beside a vacancy. Beside a charged defect that was alone, with no free carriers, the shifts would be roughly 0.2 eV higher for each positive charge and lower for each negative one, which can be 100% of them, and that isn't added. The few drawn atoms leave the zero of the shifts with a hole unsure by about 0.04 eV, or 8% of a shift of 0.5 eV. In five defects' cells, a cutoff of 600 eV or four k-points moved r²SCAN's shifts by at most 0.01 eV, or 2% of their mean size. Between gases, such shifts were within about 5% of those of PySCF with all electrons, though each metal had only two or three gases. No larger cell was tried, and no second code has repeated a film.", "lab_check": "Against hydroxyls' measured O 1s shifts in eight crystalline hydroxides and oxyhydroxides, r²SCAN's were 14% (0.16 eV) off on average, mostly too small, which passes our bar of 25%. LAK's and HSE06's were 12% off. In amorphous InGaZnO₄, ZnGa₂O₄ and ZnAl₂O₄, seven separations of O 1s from a metal's line, less the same in that metal's own oxide, were 92% (0.23 eV) off in r²SCAN, which misses that bar, though the sources themselves scatter by 0.1 to 0.3 eV. The shifts of metal–metal bonds in GaSe and InSe had the right sign and were 33% too small, but are too few for a test. No shift at a vacancy or a hydride was checked.", "series": "XPS shifts: added H atoms in amorphous In–Ga–Zn oxide (In:Ga:Zn = 2:1:3)", "cell": {"name": "cell 2, site 155", "atoms_with_no_defect": "In24 Ga12 Zn36 O90", "side_Å": 12.63, "film's_density_g/cm³": 6.06}, "charge": "+1", "hydrogen_is": "a hydroxyl", "atoms_within_4_Å_of_the_defect_or_described_below,_by_their_numbers_in_this_cell,_xyz_in_Å": "H 162: 0.00 0.00 0.00; O 133: -0.89 0.41 0.01; O 89: 1.76 -0.50 -0.66; Zn 60: -2.17 -1.12 -0.25; Zn 68: -0.73 2.13 -1.03; In 6: 2.22 -0.18 1.48; Zn 63: -1.60 1.36 1.66; O 151: -1.11 -2.44 0.90; O 142: 1.74 1.86 1.25; In 1: 1.13 0.35 -2.75; O 135: 0.84 -1.04 2.69; O 140: 0.93 2.27 -1.94; Ga 27: -0.95 -1.65 2.63; O 88: -2.09 -0.19 2.63; Ga 35: 2.53 -2.16 -0.72; O 155: -1.91 -2.19 -1.87; Zn 59: 2.29 2.58 -0.54; O 82: -1.19 0.38 -3.29; O 115: -0.56 3.56 0.39; Ga 34: 0.58 3.14 1.84; O 153: -2.53 2.27 -1.58; O 83: 0.68 -1.67 -3.29; Ga 30: -1.16 -1.47 -3.41; O 147: -0.67 2.43 3.04; In 14: -0.76 -3.81 -0.75", "atoms": [{"line": "O 1s of atom 133", "is": "a hydroxyl's O", "neighbours_(and_how_many_O_each_metal_has)": "Zn at 2.01 Å (4 O), Zn at 2.02 Å (4 O), Zn at 2.04 Å (4 O); H at 0.979 Å", "from_the_defect_Å": 0.98, "in_the_perfect_film": "Zn at 1.93 Å (4 O), Zn at 1.93 Å (4 O), Zn at 1.93 Å (4 O)", "moved_from_there_Å": 0.27, "initial-state_shift_in_r²SCAN_eV": 1.46, "of_which_the_change_from_the_perfect_film_eV": 1.61, "shift_with_the_hole_eV": {"r²SCAN": 2.23, "LAK": 2.39, "HSE06": 2.27}}, {"line": "Zn 2p of atom 68", "is": "the most changed metal within 4 Å", "neighbours": "O at 1.89, 1.90, 2.02 and 2.02 Å; nearest metal Ga at 2.88 Å", "from_the_defect_Å": 2.48, "in_the_perfect_film": "O at 1.92, 1.93, 1.94 and 2.07 Å; nearest metal Zn at 2.81 Å", "moved_from_there_Å": 0.17, "initial-state_shift_in_r²SCAN_eV": 0.25, "of_which_the_change_from_the_perfect_film_eV": 0.38, "shift_with_the_hole_eV": {"r²SCAN": 0.31, "LAK": 0.3, "HSE06": 0.31}}], "other_atoms_within_4_Å": {"columns": "the atom (and its neighbours), its distance from the defect in Å, its initial-state shift in r²SCAN, and the change in that from the perfect film, in eV", "rows": ["O 89 (In2Ga) 1.95 0.40 -0.08", "Zn 60 (4 O) 2.46 0.75 0.22", "In 6 (5 O, was 4 O) 2.67 0.38 -0.02", "Zn 63 (4 O) 2.68 0.28 0.36", "O 151 (InGaZn2) 2.82 0.52 0.04", "O 142 (InGaZn) 2.83 0.11 -0.08", "In 1 (6 O) 3.00 0.35 -0.08", "O 135 (In2Ga) 3.01 -0.27 -0.40", "O 140 (In2Zn2) 3.13 0.36 0.07", "Ga 27 (5 O, was 4 O) 3.25 0.04 -0.09", "O 88 (GaZn3) 3.37 0.20 0.04", "Ga 35 (4 O) 3.40 0.33 -0.01", "O 155 (InGaZn2) 3.46 0.70 -0.01", "Zn 59 (4 O) 3.49 -0.28 -0.10", "O 82 (In2GaZn) 3.52 0.19 0.04", "O 115 (InGaZn2) 3.62 0.37 0.07", "Ga 34 (4 O) 3.69 0.21 0.06", "O 153 (InGaZn2) 3.75 0.04 0.07", "O 83 (In2Ga) 3.75 0.20 -0.03", "Ga 30 (4 O) 3.90 0.09 0.00", "O 147 (InGaZn2) 3.95 0.62 -0.01", "In 14 (6 O) 3.96 0.25 -0.02"]}, "initial-state_shifts_in_r²SCAN_of_the_cell's_89_O_other_than_a_hydroxyl's": {"mean_change_from_the_perfect_film_of_the_12_within_4_Å_eV": -0.02, "greatest_eV": {"here": 0.8, "at_the_same_sites_in_the_perfect_film": 0.79}, "number_over_+0.8_eV": {"here": 0, "at_the_same_sites_in_the_perfect_film": 0}}, "rough_addition_to_the_shifts_beside_the_defect_if_it_were_alone,_with_no_background_or_free_carriers,_as_a_point_charge_in_the_film's_calculated_static_permittivity_eV": 0.18, "mean_seconds_for_one_hole_on_16_vCPUs,_with_the_last_two_starting_from_r²SCAN's_orbitals": {"the start in PBEsol": 246, "r²SCAN": 414, "LAK": 536, "HSE06": 2806}, "run_times": ["r²SCAN ground state, with core levels and field gradients, in VASP, 2 runs (162 to 163 atoms): 790 to 1,687 s each on 16 vCPUs (AMD EPYC, Intel Xeon).", "single points with a core hole in r²SCAN, then LAK, then HSE06, in VASP, 2 runs (163 atoms): 3,267 to 4,741 s each on 16 vCPUs (AMD EPYC, Intel Xeon).", "LAK ground state, with core levels and field gradients, in VASP (163 atoms): 655 s on 16 vCPUs (Intel Xeon).", "HSE06 ground state, with core levels and field gradients, in VASP (163 atoms): 3,564 s on 16 vCPUs (Intel Xeon)."]}